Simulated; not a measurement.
{"formula": "RbSbF6", "space_group": "R-3", "property": "large polarons", "method": {"name": "r²SCAN, by Fröhlich's model and Feynman's solution of it, from the band masses, the Born charges and the vibrations at Γ", "program": "dft", "known_error": "In our tests on six simple semiconductors and halides, the electrons' coupling lay within 20% of the value that follows from measurements in five (listed by Devreese, arXiv:cond-mat/0004497) and was half of it in CuCl (whose measured phonon we took from memory), and holes, edges of d or f bands and compounds of Pb, Bi or Po weren't tested."}, "notes": ["Spin–orbit coupling is left out. Where an edge is made of the levels of Sb, other than s levels, it can change that carrier's mass severalfold, and the other values change with the mass.", "Masses are in electron masses, at the polar phonons' energy from each band edge, and α is the Fröhlich coupling. The model leaves out short-range forces, which can trap a carrier whatever its α.", "Here k is in the reciprocal vectors of the cell that is given.", "The remaining notes are on the crystal's structure and ground state.", "The gap of a halide in r²SCAN is typically 25 to 35% too narrow, by our tests."], "caution": "Some of these results are doubtful; see the notes after them.", "structure": {"cell": {"a": 7.616, "c": 7.703}, "sites": [["Rb", "3a", 0, 0, 0], ["Sb", "3b", 0, 0, 0.5], ["F", "18f", 0.0585, 0.2236, 0.6454]], "relaxed_in": "r²SCAN", "starting_structure": "a calculated one from the Materials Project"}, "values": {"electron_frohlich_coupling": 6.33, "electron_polaron_binding_meV": null, "electron_polaron_mass_m_e": null, "hole_frohlich_coupling": null, "hole_polaron_binding_meV": null, "hole_polaron_mass_m_e": null, "mean_longitudinal_polar_phonon_meV": 28}, "ground_state": {"method": "r²SCAN", "program": "dft", "energy_above_hull_meV_per_atom": 0, "magnetic_order": "none"}, "notes_on_the_results": {"notes": ["ε∞ is 2.01 and ε₀ is 4.86, and 1/ε∞ − 1/ε₀, as a mean over directions, is 0.292. The longitudinal polar modes that screen most lie between 12 and 84 meV. One mean stands for them only roughly.", "Electrons, at Γ: the conductivity mass is 0.83, and α uses ⟨√m⟩² = 0.83. Summed over the polar modes, α is 6.33, and with a mean phonon of 28 meV the length √(ħ/2mω) is 12.9 Å. The polaron is bound by 197 meV, and its mass is 7.1. The polaron's binding and mass count as no value, since so strongly coupled a carrier may well trap itself and hop, which a large polaron's model doesn't describe.", "Holes, at the zone-boundary point k = (0.5, 0, 0.5): the conductivity mass is 15, and α uses ⟨√m⟩² = 20. Summed over the polar modes, α is 30.95, and with a mean phonon of 28 meV the length √(ħ/2mω) is 2.6 Å. The polaron is bound by 2880 meV, and its mass is 620000. With the band's anisotropy, the coupling is taken to add to the polaron's mass as α = 38.11 would in a round band. By direction and band, the masses run from about 9.2 to 70 or more, so one mass stands for them only roughly. The polaron's binding and mass are unsure, since so strongly coupled a carrier may well trap itself and hop, which a large polaron's model doesn't describe. None of these numbers for the holes counts as a value, since in r²SCAN another valley at a point near k = (0.3, 0.65, 0.03), or a flat stretch of the band, lies within 0.05 eV of their edge, and the model leaves that out."]}, "run_times": {"this_property": ["r²SCAN DFPT Γ-point phonons, permittivity and Born charges with their ground state (8 atoms, 81 k-points, further k-points of its own for the field's response): 7 s on 16 vCPUs (AMD EPYC).", "r²SCAN single point with band energies, 5 runs (8 atoms, 81 k-points): from 4 s (bands at 8 k-points) to 10 s (bands at 189 k-points) on 4 vCPUs (AMD EPYC), summing to 29 s.", "Together these used 3.8 vCPU-minutes."]}}